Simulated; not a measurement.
{"formula": "C10H8N2O4", "space_group": "C2/c", "property": "orbital make-up of the electronic states", "method": {"name": "r²SCAN+rVV10, with Löwdin's projections of the states", "program": "our DFT code", "known_error": "In our tests on 61 crystals, our DFT code and VASP agreed within 0.05 eV on a centre and 1 point on a share nine times in ten, but another choice of orbitals often changes a share by 10 to 60% of itself, and typically moves a centre by 0.1 eV, or by 0.3 for an early metal's d and 0.7 for a metal's p."}, "notes": ["Our DFT code projects the states on free atoms' orbitals, made orthogonal by Löwdin's method, and our own script averages over energy, so counts and shares are approximate.", "A shell's centre is the mean energy of the middle 80% of its filled states, over all its element's atoms, and its marks are the means around their 10% and 90% points. Its count includes its share of the bonds, so a formally empty shell has one too.", "Energies are from the valence-band top, and states are counted down to −12 eV. A shell may have gaps between its marks, so its centre is a mean and needn't be a level. Weight in a distant band can pull a mark far out, and the centre too.", "The shares of the highest filled and the lowest empty state are means over any states that are degenerate with them. Those within 0.3 eV can differ, since a flatter band nearby can outweigh that state.", "The rest of the states lies in shells that aren't named, such as most elements' outer s, or in no orbital, as between the atoms.", "The remaining notes are on the crystal's structure and ground state.", "In a crystal of molecules, the gap in r²SCAN+rVV10 was typically 35 to 45% narrower than by G₀W₀ in our tests."], "caution": "Some of these results are doubtful; see the notes after them.", "values": {"filled_shells": {"C 2p": {"electrons_per_atom": 2.7, "centre_eV": -4.72, "lower_mark_eV": -9.3, "upper_mark_eV": -0.9}, "H 1s": {"electrons_per_atom": 0.7, "centre_eV": -5.25, "lower_mark_eV": -9.9, "upper_mark_eV": -2.6}, "O 2p": {"electrons_per_atom": 4.5, "centre_eV": -3.1, "lower_mark_eV": -7.5, "upper_mark_eV": -0.5}, "N 2p": {"electrons_per_atom": 2.6, "centre_eV": -6.42, "lower_mark_eV": -10.1, "upper_mark_eV": -0.9}}, "shares_within_0.3_eV_of_the_valence_band_top_percent": {"C 2p": 44, "O 2p": 42, "N 2p": 10, "H 1s": 1, "the rest": 2}, "shares_within_0.3_eV_of_the_conduction_band_bottom_percent": {"O 2p": 42, "C 2p": 28, "N 2p": 27, "H 1s": 1, "the rest": 3}, "shares_of_the_highest_filled_state_percent": {"C 2p": 49, "O 2p": 39, "N 2p": 10, "H 1s": 1, "the rest": 2}, "shares_of_the_lowest_empty_state_percent": {"O 2p": 41, "C 2p": 29, "N 2p": 25, "H 1s": 1, "the rest": 3}}, "structure": {"cell": {"a": 10.263, "b": 11.483, "c": 7.738, "beta": 107.88}, "sites": [["C", "4e", 0, 0.0754, 0.25], ["C", "4e", 0, 0.837, 0.25], ["C", "8f", 0.0775, 0.3917, 0.2904], ["C", "8f", 0.1018, 0.0155, 0.381], ["C", "8f", 0.1022, 0.1049, 0.8817], ["C", "8f", 0.1189, 0.2667, 0.2832], ["H", "8f", 0.1075, 0.4163, 0.4338], ["H", "8f", 0.1314, 0.4478, 0.2216], ["H", "8f", 0.1773, 0.0636, 0.4844], ["H", "8f", 0.1802, 0.153, 0.9827], ["O", "8f", 0.0576, 0.3398, 0.893], ["O", "8f", 0.2321, 0.2277, 0.3036], ["N", "4e", 0, 0.1982, 0.25], ["N", "4e", 0, 0.7106, 0.25]], "relaxed_in": "r²SCAN+rVV10", "starting_structure": "a measured one from the Crystallography Open Database"}, "ground_state": {"method": "r²SCAN+rVV10", "program": "our DFT code", "energy_above_hull_meV_per_atom": 334, "magnetic_order": "none"}, "notes_on_the_results": {"notes": ["What a shell has below the lowest energy that is counted, as in the 2s bands of N, O and F, is left out, so its count can be short. That limit may run through a band here, so the marks and centres of N 2p may depend on it."]}, "run_times": {"this_property": ["Our DFT code, r²SCAN+rVV10 single point with density of states (48 atoms, 4×4×4 k-mesh, 8×8×8 k-mesh for the density of states): 99 s on 16 vCPUs (Intel Xeon)."]}}